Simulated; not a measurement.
{"formula": "Zn4FeSe5", "space_group": "R3m", "property": "orbital make-up of the electronic states", "method": {"name": "r²SCAN, with Löwdin's projections of the states", "program": "our DFT code", "known_error": "In our tests on 61 crystals, our DFT code and VASP agreed within 0.05 eV on a centre and 1 point on a share nine times in ten, but another choice of orbitals often changes a share by 10 to 60% of itself, and typically moves a centre by 0.1 eV, or by 0.3 for an early metal's d and 0.7 for a metal's p."}, "notes": ["Our DFT code projects the states on free atoms' orbitals, made orthogonal by Löwdin's method, and our own script averages over energy, so counts and shares are approximate.", "A shell's centre is the mean energy of the middle 80% of its filled states, over all its element's atoms, and its marks are the means around their 10% and 90% points. Its count includes its share of the bonds, so a formally empty shell has one too.", "In our tests against measurement (in arXiv:1505.05245 and arXiv:2007.11150), r²SCAN put the d states of Zn and Cd 1.6 to 3.2 eV too high.", "Energies are from the valence-band top, and states are counted down to −12 eV, or −17 for Zn 3d and Se 4p. A shell may have gaps between its marks, so its centre is a mean and needn't be a level. Weight in a distant band can pull a mark far out, and the centre too.", "The shares of the highest filled and the lowest empty state are means over any states that are degenerate with them. Those within 0.3 eV can differ, since a flatter band nearby can outweigh that state.", "The rest of the states lies in shells that aren't named, such as most elements' outer s, or in no orbital, as between the atoms. Most metals' empty p shells aren't projected on, so their neighbours' counts and shares take in part of that weight.", "These states are calculated without spin–orbit coupling, which would split Se 4p.", "The remaining notes are on the crystal's structure and ground state.", "r²SCAN can choose the wrong magnetic order, or give one to a crystal that really has none."], "caution": "The crystal's structure or ground state is in some doubt; see the notes after the results.", "values": {"filled_shells": {"Zn 3d": {"electrons_per_atom": 10.0, "centre_eV": -7.32, "lower_mark_eV": -7.5, "upper_mark_eV": -6.8}, "Fe 3d": {"electrons_per_atom": 6.4, "centre_eV": -3.12, "lower_mark_eV": -4.9, "upper_mark_eV": -0.4}, "Se 4p": {"electrons_per_atom": 5.1, "centre_eV": -3.43, "lower_mark_eV": -6.1, "upper_mark_eV": -1.7}}, "shares_within_0.3_eV_of_the_valence_band_top_percent": {"Fe 3d": 86, "Se 4p": 8, "the rest": 5}, "shares_within_0.3_eV_of_the_conduction_band_bottom_percent": {"Fe 3d": 86, "Se 4p": 6, "the rest": 8}, "shares_of_the_highest_filled_state_percent": {"Fe 3d": 85, "Se 4p": 11, "the rest": 4}, "shares_of_the_lowest_empty_state_percent": {"Fe 3d": 88, "Se 4p": 4, "the rest": 8}}, "structure": {"cell": {"a": 4.003, "c": 49.154}, "sites": [["Zn", "3a", 0, 0, 0], ["Zn", "3a", 0, 0, 0.2002], ["Zn", "3a", 0, 0, 0.3999], ["Zn", "3a", 0, 0, 0.6001], ["Fe", "3a", 0, 0, 0.7999], ["Se", "3a", 0, 0, 0.0499], ["Se", "3a", 0, 0, 0.2501], ["Se", "3a", 0, 0, 0.45], ["Se", "3a", 0, 0, 0.65], ["Se", "3a", 0, 0, 0.85]], "relaxed_in": "r²SCAN", "starting_structure": "a calculated one from the Alexandria database"}, "ground_state": {"method": "r²SCAN", "program": "our DFT code", "energy_above_hull_meV_per_atom": 30, "magnetic_order": "antiferromagnetic", "kind_of_order_is_decided_in_this_method": false}, "notes_on_the_results": {"notes": ["The remaining notes are on the crystal's structure and ground state.", "The magnetic order is undecided, since the states that were compared may fill their orbitals differently.", "In its magnetic order, a distortion strains the crystal by up to 0.7% and shifts atoms by up to 0.06 Å, which is averaged out in the structure that is given.", "Without a U, the gap in r²SCAN of a compound with moments on an open d shell can be several times too narrow."]}, "run_times": {"this_property": ["Our DFT code, r²SCAN single point with density of states (40 atoms, 80 k-points, 392-point k-mesh for the density of states, spin-polarised): 20 min on 16 vCPUs (Intel Xeon)."]}}